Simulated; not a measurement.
{"formula": "ZnGa2O4", "space_group": "Fd-3m", "property": "point defect", "of": {"defect": "Fe on Zn's site"}, "method": {"name": "r²SCAN supercell at one k-point, searched from several starting structures in PBEsol, corrected for its size, and set against HSE06's band edges", "program": "VASP 6.6.1, with our DFT code for the band edges and the permittivity, and pydefect 0.10.1 for the correction", "known_error": "Twenty-nine levels of Ti to Cu, nearly all in tetrahedral semiconductors, were 0.2 eV from measured ones on average, but both in gaps of over 3.5 eV were 0.8 too high; formation energies were 0.5 eV off for Schottky and Frenkel pairs, nearly all in halides, and a like calculation of neutral oxygen vacancies was 0.8 eV off."}, "notes": ["An electron that might trap itself beside it wasn't sought. Only the nearest neighbours are listed, so longer bonds may be left out.", "The remaining notes are on the crystal's structure and ground state.", "The gap in r²SCAN is typically 20 to 30% too narrow, by our tests."], "caution": "Some of these results are doubtful; see the notes after them.", "structure": {"origin_choice": 2, "cell": {"a": 8.328}, "sites": [["Zn", "8a", 0.125, 0.125, 0.125], ["Ga", "16d", 0.5, 0.5, 0.5], ["O", "32e", 0.2616, 0.2616, 0.2616]], "relaxed_in": "r²SCAN", "starting_structure": "a calculated one from the Materials Project"}, "values": {"stable_charges": null, "transition_levels": null, "formation_energy_with_fermi_level_at_valence_band_top_eV": null, "formation_energy_with_fermi_level_in_mid_gap_eV": null}, "ground_state": {"method": "r²SCAN", "program": "our DFT code", "energy_above_hull_meV_per_atom": 0, "magnetic_order": "none"}, "notes_on_the_results": {"notes": ["Charges from +4 to −2 were calculated, in a supercell of 84 atoms whose images lie 10.2 Å apart. There, at one mean-value k-point, away from Γ, VASP relaxed 31 defect structures with PBEsol, and then, with r²SCAN, the best at each charge that the defect held. A relaxation stops, often at its first step in the second functional, once it is predicted to gain under 4 meV more in the first or 8 meV in the second, and that gain is counted. One that runs out of steps may have up to 50 meV left. The size correction (after Kumagai and Oba) uses a static permittivity of 10.5.", "The band edges are HSE06's, by our DFT code, 4.4 eV apart. Aligned by the mean electrostatic potential, HSE06's valence-band top lies 0.85 eV below r²SCAN's, and its conduction-band bottom 0.32 eV above r²SCAN's, whose gap is 3.23 eV with the supercell's settings. Unless it is said below, a deep level stays put while those edges move, so its depth changes by that edge's shift.", "The defect's levels aren't settled, since at a charge of −2 a run didn't finish or didn't settle.", "The study goes on without counting those runs of the defect, so none of the numbers below is settled. As the Fermi level rises through the gap, the defect's charge goes from +3 to +1, then 0. (+3/+1) lies 0.21 eV above the valence-band top and 4.19 eV below the conduction-band bottom. It takes more than one electron at once, and there the charge +2 lies 0.67 eV higher. But the hole at +2 is taken to move with the valence-band top, and those at +3 aren't, in much the same structure, so a negative U isn't shown. (+1/0) lies 3.40 eV above the valence-band top and 1.00 eV below the conduction-band bottom.", "At a charge of 0, with four unpaired electrons and 94% of the atoms' spin on one Fe, it has 4 O at 1.99 Å, where Zn had 4 O at 1.97 Å. At a charge of +1, with five unpaired electrons and 85% of the atoms' spin on one Fe, it has 4 O at 1.90 Å, where Zn had 4 O at 1.97 Å. At a charge of +3, with three unpaired electrons and 84% of the atoms' spin on one Fe, it has 4 O at 1.75 to 1.78 Å, where Zn had 4 O at 1.97 Å.", "Formation energy, not settled: −0.84 eV with the Fermi level in mid-gap (−3.46 eV at the valence-band top and 0.36 eV at the conduction-band bottom), under the conditions of growth that favour the defect most, with chemical potentials, counted from the elements at 0 K, of 0.00 eV for Fe and −0.78 eV for Zn, in equilibrium with elemental Fe, solid Ga₂O₃ from the Materials Project and solid Fe₃O₄ from the Materials Project. Where the energy is below zero, the defect would form until it had moved the Fermi level.", "At a charge of 0 the defect can capture a hole from the valence-band top, which frees 3.40 eV. Its luminescence isn't settled, since its levels aren't, so these numbers are only for information. The atoms then move, by 1.0 amu^½ Å in mass-weighted distance, and give 0.89 eV to phonons, so the emission peaks at 2.51 eV. Of that relaxation, 0.33 eV is the correction for the cell's size, mostly for the ions' polarisation beyond it. The motion and its forces are only those within the cell. By the forces that set off that motion, the phonons' mean energy is 74 meV, and so the Huang–Rhys factor is 12. That makes the band 0.60 eV wide at half its height in the cold, and 0.64 eV at 300 K. The two states' parabolas cross 1.8 eV up, which is the classical barrier to capture without light. Any error in HSE06's gap passes into these energies.", "At a charge of −2 at least one starting structure didn't settle, or rearranged the whole cell, and is left out. Where Fe has a partly filled d or f shell, its levels are less sure, since r²SCAN misplaces such a shell. That near the valence-band top, and at so high a charge, (+3/+1) may not lie in the gap at all, given the error of the correction for the cell's size.", "The remaining notes are on the crystal's structure and ground state.", "Learned potentials relaxed some other structures of this formula and put them higher, and DFT didn't calculate them, so one may still be lower."]}, "run_times": {"this_property": ["Our DFT code, r²SCAN single point (14 atoms, 4×4×4 k-mesh): 5 s on 4 vCPUs (Intel Xeon Platinum 8259CL).", "Our DFT code, HSE06 single point with band energies (14 atoms, 4×4×4 k-mesh, bands at 1 k-point): 22 s on 16 vCPUs (AMD EPYC).", "Our DFT code, r²SCAN single point with band energies (14 atoms, 5×5×5 k-mesh, bands at 4 k-points): 6 s on 4 vCPUs (AMD EPYC).", "Our DFT code, r²SCAN DFPT Γ-point phonons, permittivity and Born charges with their ground state (14 atoms, 4×4×4 k-mesh, 4×4×4 k-mesh for the density and further k-points of its own for the field's response): 13 s on 16 vCPUs (AMD EPYC).", "pydefect, finite-size charge corrections, 34 runs: 2 to 3 s each on 4 vCPUs, summing to 74 s.", "Its runs, timed or not, include those on the perfect crystal, and any on an element, but not those behind its hull of competing phases."]}}